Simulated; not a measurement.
{"formula": "BaB2Se6", "space_group": "Cmce", "property": "Seebeck coefficient against doping and temperature", "of": {"carriers": "electrons"}, "method": {"name": "Boltzmann equation at a constant relaxation time, on r²SCAN's bands with spin–orbit coupling", "program": "The DFT code and BoltzTraP2 26.3.1", "known_error": "In our only tests with gaps over 1 eV in r²SCAN, on three oxides and TiCoSb, whose gaps reach 2.2 eV, it fell short of all 14 measured coefficients, typically by a third. Our checks add no k-points between the lines that a note describes, so a value can occasionally be off by several times what they show, above all where many bands cross near an edge, as in a supercell."}, "notes": ["Each mass is that of one parabolic band with as many electrons and the same conductivity or Seebeck coefficient.", "The values without an axis are for grains of all orientations side by side.", "While one sign of carrier conducts, the coefficient depends on how the relaxation time changes with energy, and not on its length. The second set of values has scattering in proportion to the density of states, which in doped crystals missed measurements by more, nearly always falling short, and sometimes had the wrong sign.", "The highest power factor is sought among the dopings of 10¹⁷ to 10²¹ per cm³ that give the coefficient the carriers' own sign, and leave the Fermi level within 0.5 eV of the gap.", "Doping only moves the Fermi level in the static crystal's bands, which is crude at 10²¹ per cm³. Phonon drag and polarons are left out, and whether the crystal can be so doped or so heated isn't calculated.", "The remaining notes are on the crystal's structure and ground state.", "The gap in r²SCAN is typically 20 to 30% too narrow, by our tests."], "values": {"net_doping_per_cm3": [1e+18, 1e+19, 1e+20, 1e+21], "seebeck_coefficient_microvolt_per_K": {"300 K": [-620, -422, -228, -71], "600 K": [-701, -503, -306, -125], "900 K": [-745, -547, -349, -158]}, "seebeck_coefficient_with_scattering_by_density_of_states_microvolt_per_K": {"300 K": [-580, -382, -189, -40], "600 K": [-656, -458, -262, -84], "900 K": [-702, -504, -306, -120]}, "seebeck_coefficient_by_axis_microvolt_per_K": {"a": {"300 K": [-620, -422, -232, -88], "600 K": [-718, -520, -324, -142], "900 K": [-763, -565, -368, -176]}, "b": {"300 K": [-606, -408, -214, -46], "600 K": [-676, -478, -281, -97], "900 K": [-719, -520, -323, -134]}, "c": {"300 K": [-635, -436, -242, -83], "600 K": [-717, -518, -322, -136], "900 K": [-757, -559, -361, -167]}}, "conductivity_over_relaxation_time_1e18_per_ohm_m_s": {"300 K": [0.02, 0.2, 1.9, 17], "600 K": [0.018, 0.18, 1.7, 15], "900 K": [0.015, 0.15, 1.5, 14]}, "conductivity_over_relaxation_time_by_axis_1e18_per_ohm_m_s": {"a": {"300 K": [0.0077, 0.077, 0.76, 7.6], "600 K": [0.0074, 0.074, 0.74, 7.3], "900 K": [0.007, 0.07, 0.7, 6.7]}, "b": {"300 K": [0.027, 0.26, 2.6, 18], "600 K": [0.02, 0.2, 2.0, 15], "900 K": [0.016, 0.15, 1.5, 12]}, "c": {"300 K": [0.025, 0.25, 2.5, 26], "600 K": [0.025, 0.25, 2.5, 24], "900 K": [0.023, 0.23, 2.3, 22]}}, "undoped_seebeck_coefficient_microvolt_per_K": {"900 K": 82}, "undoped_seebeck_coefficient_with_scattering_by_density_of_states_microvolt_per_K": {"900 K": 777}, "undoped_seebeck_coefficient_by_axis_microvolt_per_K": {"a": {"900 K": 511}, "b": {"900 K": -384}, "c": {"900 K": null}}, "undoped_conductivity_over_relaxation_time_1e18_per_ohm_m_s": {"900 K": 2.2e-05}, "undoped_conductivity_over_relaxation_time_by_axis_1e18_per_ohm_m_s": {"a": {"900 K": 1.6e-05}, "b": {"900 K": 1.6e-05}, "c": {"900 K": 3.4e-05}}, "undoped_carriers_of_each_sign_per_cm3": {"900 K": 640000000000000.0}, "fermi_level_above_the_conduction_band_bottom_eV": {"300 K": [-0.12, -0.06, 0.0, 0.12], "600 K": [-0.3, -0.18, -0.06, 0.1], "900 K": [-0.5, -0.32, -0.14, 0.07]}, "conductivity_mass_in_electron_masses": {"300 K": [1.4, 1.4, 1.4, 1.7], "600 K": [1.6, 1.6, 1.6, 1.8], "900 K": [1.8, 1.8, 1.9, 2.1]}, "seebeck_mass_in_electron_masses": {"300 K": [2.7, 2.7, 2.6, 2.4], "600 K": [2.5, 2.5, 2.5, 2.4], "900 K": [2.3, 2.3, 2.3, 2.2]}, "highest_power_factor_over_relaxation_time_1e10_W_per_m_K2_s": {"300 K": 12, "600 K": 25, "900 K": 34}, "doping_at_that_power_factor_per_cm3": {"300 K": 3e+20, "600 K": 6e+20, "900 K": 8e+20}, "seebeck_coefficient_at_that_power_factor_microvolt_per_K": {"300 K": -151, "600 K": -164, "900 K": -176}, "gap_of_these_bands_eV": 2.05}, "structure": {"cell": {"a": 11.398, "b": 7.715, "c": 10.515}, "sites": [["Ba", "4a", 0, 0, 0], ["B", "8d", 0.3867, 0, 0], ["Se", "8f", 0, 0.0993, 0.3634], ["Se", "16g", 0.208, 0.1853, 0.5921]], "relaxed_in": "r²SCAN", "starting_structure": "a measured one from the Crystallography Open Database"}, "ground_state": {"method": "r²SCAN", "program": "dft", "energy_above_hull_meV_per_atom": 4, "magnetic_order": "none"}, "notes_on_the_results": {"notes": ["The bands have a gap of 2.05 eV, against a gap of 2.05 eV without spin–orbit coupling.", "Within 0.3 eV of their bottom, the conduction bands have minima at a point near k = (0.57, 0, 0) (2 valleys), at a point near k = (0.02, 0.38, 0) (2 valleys, 0.07 eV higher), at a point near k = (0.13, 0.23, 0) (2 valleys, 0.17 eV higher), at Γ (one valley, 0.18 eV higher) and further off at other points. Here k is in the reciprocal axes of the conventional cell. Valleys with a barrier of under 15 meV between them count as one. Where two bands cross, the interpolation can make the crossing look like a valley.", "The sums count the calculated bands' states within 1.2 eV of the band edges, with BoltzTraP2's limit on the Fermi function's argument (fd._FD_XMAX) set to 60. For the second set, our script finds the mean squared velocity at each energy in bins of 0.005 meV, on up to eight randomly shifted k-meshes.", "BoltzTraP2 interpolated the bands from 455 k-points that symmetry leaves distinct, and misses further points near the edges by about 1 meV. The crystal's lattice planes lie up to 10.5 Å apart, so each k-point near a band edge was put on a line of 12 across the zone, at right angles to those planes. As a check, the sums were repeated with lines of half as many, and with a Fourier series that is smoother from one line to the next, each time with other random shifts. That changes the given tables of Seebeck coefficients and conductivities by 5% or less, with a coefficient's size taken as at least 86 μV/K and at most 500. Any that it changes by over 5%, or doesn't give, is null, as is an axis's coefficient wherever its conductivity is. So is any mass or power factor that rests on one, or itself changes by over 10%, or whose best doping isn't settled.", "The undoped values hang on the gap, and the coefficient above all on the assumption that electrons and holes have the same relaxation time. At 900 K they hold only for a perfect crystal, since a real one's defects can outnumber so few carriers. At 300 and 600 K so few carriers cross the gap that they aren't given."]}, "run_times": {"this_property": ["r²SCAN+SOC single point with band energies, 3 runs (18 atoms, 24 k-points): from 34 s (bands at 24 k-points) to 1.9 min (bands at 125 k-points) on 16 vCPUs (AMD EPYC), summing to 3.2 min.", "r²SCAN+SOC single point with band energies, 2 runs (18 atoms, 24 k-points): 2.8 min (bands at 151 k-points) and 5.9 min (bands at 152 k-points) on 16 vCPUs (Intel Xeon).", "BoltzTraP2, band interpolation and Boltzmann transport, 3 runs (18 atoms, 13 bands): from 11 s to 13 s (both of those: 455 irreducible k-points) on 4 vCPUs (AMD EPYC), summing to 36 s.", "BoltzTraP2, band interpolation and search for valleys (18 atoms, 13 bands, 158 irreducible k-points): 2 s on 4 vCPUs (AMD EPYC).", "Together these used 3.2 vCPU-hours."]}}